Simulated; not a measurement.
{"formula": "NaNd(SO4)2·H2O", "space_group": "P3_121", "property": "electric field gradients and quadrupole couplings", "method": {"name": "r²SCAN", "program": "our DFT code", "known_error": "In our tests on 74 crystals, 83 quadrupole couplings of various elements lay typically 10% from the measured ones, and within 25% four times in five, though small ones can be far off."}, "notes": ["The gradients are for atoms at rest. Vzz is the tensor's principal value of largest size. A coupling is the size of eQVzz/h, for the isotope's tabulated quadrupole moment Q (Stone, IAEA, INDC(NDS)-0833, 2021). A site's number counts its element's sites in the structure's order.", "Our tests had no ²H. Where water or a CH₃, NH₃ or NH₄ group turns, a measured coupling is an average, and can be far smaller.", "Any hyperfine field from the 4f moments of Nd is left out.", "The remaining notes are on the crystal's structure and ground state.", "Nd is calculated as trivalent, with its 4f electrons held in the core, so their moment and levels are left out. Its PAW file is pslibrary's, regenerated with an added f projector that was set by agreement with VASP.", "The gap in r²SCAN is usually too narrow, but the 4f levels that are left out, above all Pr's and Tb's, can really lie inside a wide gap, and make the real one narrower still."], "caution": "Some of these results are doubtful; see the notes after them.", "values": {"sites": {"Na": {"Vzz_1e21_V_per_m2": -0.83, "asymmetry": 0.38, "Vzz_axis": "at 31° to its shortest bond (to O)", "isotope": "23Na", "quadrupole_coupling_size_MHz": 2.08, "highest_NQR_line_MHz": 1.06}, "Nd": {"Vzz_1e21_V_per_m2": null}, "H": {"Vzz_1e21_V_per_m2": 4.16, "asymmetry": 0.12, "isotope": "2H", "quadrupole_coupling_size_MHz": 0.288, "highest_NQR_line_MHz": 0.224}, "S": {"Vzz_1e21_V_per_m2": -0.29, "asymmetry": 0.89, "isotope": "33S", "quadrupole_coupling_size_MHz": 0.489, "highest_NQR_line_MHz": 0.275}, "O1": {"Vzz_1e21_V_per_m2": -16.0, "asymmetry": 0.68, "isotope": "17O", "quadrupole_coupling_size_MHz": 9.88, "highest_NQR_line_MHz": 2.75}, "O2": {"Vzz_1e21_V_per_m2": 13.5, "asymmetry": 0.06, "isotope": "17O", "quadrupole_coupling_size_MHz": 8.37, "highest_NQR_line_MHz": 2.51}, "O3": {"Vzz_1e21_V_per_m2": 12.9, "asymmetry": 0.16, "isotope": "17O", "quadrupole_coupling_size_MHz": 7.98, "highest_NQR_line_MHz": 2.38}, "O4": {"Vzz_1e21_V_per_m2": 13.0, "asymmetry": 0.16, "isotope": "17O", "quadrupole_coupling_size_MHz": 8.02, "highest_NQR_line_MHz": 2.39}, "O5": {"Vzz_1e21_V_per_m2": 13.4, "asymmetry": 0.16, "isotope": "17O", "quadrupole_coupling_size_MHz": 8.31, "highest_NQR_line_MHz": 2.48}}}, "structure": {"cell": {"a": 6.985, "c": 12.846}, "sites": [["Na", "3a", 0.4738, 0, "1/3"], ["Nd", "3b", 0.4356, 0, "5/6"], ["H", "6c", 0.0532, 0.9516, 0.5361], ["S", "6c", 0.0125, 0.4553, 0.4107], ["O", "3b", 0.081, 0, "5/6"], ["O", "6c", 0.1209, 0.6195, 0.8476], ["O", "6c", 0.1304, 0.391, 0.989], ["O", "6c", 0.1336, 0.6429, 0.338], ["O", "6c", 0.1653, 0.4093, 0.4708]], "relaxed_in": "r²SCAN", "starting_structure": "a measured one from the Crystallography Open Database"}, "ground_state": {"method": "r²SCAN", "program": "our DFT code", "energy_above_hull_meV_per_atom": 0, "magnetic_order_without_4f_moments": "none"}, "notes_on_the_results": {"notes": ["In 10²¹ V/m², Vzz comes out as +4.63 (asymmetry 0.52) at Nd. That isn't given as a value, since the 4f electrons are frozen as a round shell, which leaves out their own gradient.", "Where the asymmetry is near 1, Vzz's sign and axis say little."]}, "run_times": {"this_property": ["Our DFT code, r²SCAN single point with electric field gradients (45 atoms, 81 k-points): 17 s on 16 vCPUs (AMD EPYC)."]}}